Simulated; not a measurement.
{"formula": "YRhCu", "space_group": "P-6m2", "property": "relaxed structure and formation energy", "method": {"name": "r²SCAN", "program": "dft", "known_error": "On alloys and other crystals with few anions or none in our tests, it missed measured formation enthalpies by 0.05 eV per atom and volumes by 1.5% on average. Its competing phases and elements may have used any of our builds. Put on one zero, their energies agreed within 0.13 meV per atom in nine of ten, but about one magnetic run in fifty ended in another state."}, "notes": ["A learned potential took the relaxation's first steps, and DFT finished it. No distortion of lower symmetry was looked for, except any that an order of spins or orbitals brings, so the crystal may be unstable against one.", "The hull is built from a list of measured and predicted phases of these elements, in the same method. Most of those were relaxed by a learned potential and then loosely by DFT, which in a few left the potential's cell as it was.", "In our tests the cohesive energies of 22 transition metals missed by 0.4 eV per atom on average, and a compound carries its elements' errors in proportion.", "The states at the Fermi level are averaged over about 0.1 eV.", "The formation energy is relative to hcp Y (ferromagnetic in r²SCAN, unlike the real metal; the moments lower that metal by about 40 meV per Y atom), fcc Rh and fcc Cu.", "Our list of phases has no other structure of this formula, so none was compared."], "structure": {"cell": {"a": 4.223, "c": 3.614}, "sites": [["Y", "1a", 0, 0, 0], ["Rh", "1d", "1/3", "2/3", 0.5], ["Cu", "1f", "2/3", "1/3", 0.5]], "relaxed_in": "r²SCAN", "before_relaxation": {"source": "a calculated one from the Alexandria database", "space_group": "P-6m2", "cell": {"a": 4.307, "c": 3.532}, "sites": [["Y", "1a", 0, 0, 0], ["Rh", "1d", "1/3", "2/3", 0.5], ["Cu", "1f", "2/3", "1/3", 0.5]]}}, "values": {"formation_energy_eV_per_atom": -0.483, "energy_above_hull_meV_per_atom": 113, "cohesive_energy_eV_per_atom": 4.97, "band_gap_eV": 0.0, "states_at_fermi_level_per_eV_per_atom": 0.5, "unenhanced_sommerfeld_coefficient_mJ_per_K2_per_mol_of_atoms": 1.17, "density_g_per_cm3": 7.6, "volume_Å3_per_atom": 18.61, "magnetic_order": "none", "dimensions_of_bonding": 3, "is_polar": false, "nearest_neighbours_Å": {"Rh–Cu": 2.44, "Y–Rh": 3.03}, "neighbours": {"Y": "6 Rh at 3.03 Å, 6 Cu at 3.03 Å and 2 Y at 3.61 Å", "Rh": "3 Cu at 2.44 Å and 6 Y at 3.03 Å", "Cu": "3 Rh at 2.44 Å and 6 Y at 3.03 Å"}, "shortest_distances_of_other_pairs_Å": {"Rh–Rh": 3.61, "Cu–Cu": 3.61}, "lowest_mixture_of_other_formulas": [{"formula": "YRh", "space_group": "Pm-3m", "share_of_atoms": 0.5, "formation_energy_eV_per_atom": -0.874, "structure_is_from": "the Materials Project"}, {"formula": "YRhCu4", "space_group": "Cmmm", "share_of_atoms": 0.5, "formation_energy_eV_per_atom": -0.317, "structure_is_by_analogy": true}], "energy_above_that_mixture_meV_per_atom": 113}, "notes_on_the_results": {"notes": ["No lower state came from starting with parallel or opposed spins."]}, "run_times": {"relaxation_and_ground_state": ["The learned potential PET-MAD, first guess at the structure, which DFT may not use (3 atoms): 12 s on 4 vCPUs (Intel Xeon).", "r²SCAN single point, 9 runs: from 7 s (3 atoms, 10×10×10 k-mesh, light settings) to 58 s (6 atoms, 500 k-points, spin-polarised, light settings) on 4 vCPUs (Intel Xeon), summing to 3.1 min.", "r²SCAN relaxation (3 atoms, 891 k-points, 4 steps): 15 s on 4 vCPUs (Intel Xeon).", "r²SCAN relaxation (3 atoms, 4,864 k-points, 6 steps): 11 s on 16 vCPUs (Intel Xeon).", "r²SCAN single point with band energies (3 atoms, 891 k-points, bands at 308 k-points): 22 s on 4 vCPUs (Intel Xeon).", "Together these used 19 vCPU-minutes."]}}